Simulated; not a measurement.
{"material": "Sb on AlGaSb₂(001)", "family": "semiconductors under one contact", "design": {"semiconductor": "AlGaSb2", "face": "(001)", "contact": "Sb"}, "name": "Sb on AlGaSb₂(001)", "semiconductor": "AlGaSb2", "semiconductor_face": "(001)", "contact": "Sb", "contact_structure": "arsenic type", "contact_space_group": "R-3m", "spin": "none, so any magnetic order is left out", "terminating_element": null, "segregated_element": null, "method": "Periodic cells of alternating semiconductor and contact, each with two interfaces and its own orientation of the contact, which takes the strain. The learned potential PET-MAD chose each cell's endings and arrangement. Our DFT code then relaxed all but the semiconductor's middle in r²SCAN (PAW, 480 eV). A barrier joins r²SCAN's Fermi level to the bulk's HSE06 band edges through the electrostatic potential in that middle, with spin–orbit coupling in the valence edge. It and the interface energy are means of the cell's two interfaces. The interface energy is against the bulk semiconductor and the strained contact, whose strain energy is the learned potential's, at the chemical potentials given, which are in the middle of any range that is left free, and against the pure element for any added atoms. That with no reservoir has each cell at the potentials that favour it least, of those that the two crystals allow with the difference between the two mixed elements held as given. A relaxation has settled once its forces are under 0.12 eV/Å and the next step promises under 0.03 eV, or once they are under 0.35 eV/Å and two steps have gained under 0.03 eV.", "check_against_measurements": {"summary": "The calculated electron barriers were compared with 84 published values, for cleanly laid metals and a few silicides on 16 semiconductors, and their difference between two semiconductors under one contact was 0.42 eV off (root mean square), or 0.38 eV without two partly finished cases. Diamond, SiC, GaN and ZnO were then set aside, as their barriers had been 0.6 to 1.2 eV off in separate checks of changing the contact, and on the other eleven it was 0.30 eV off, against 0.58 eV for predicting none, with barriers that were 0.16 eV too low on average, and nearly 0.4 eV on ZnS, ZnTe and CdTe. The difference between two contacts on one III–V crystal was worse than predicting none, and so was that between two nitrides or other such compounds on Si or Ge. On Ge, counting a later comparison, six of the seven contacts that were calculated under 0.35 eV measure 0.49 to 0.60. The ordered alloys, InAs, GaSb, AlSb, AlP, BP, BAs, BeTe, CdSe, the polar faces of CdS, compound contacts on any of these but Si and Ge, hole barriers, interface energies and the effect of changing the face are unchecked.", "properties": {"electron barrier": {"bar": "missed, with an error in a change of 0.42 eV, against a bar of 0.40 and 1.50 for predicting no change, once two partly finished cases are counted", "least_change_taken_as_resolved": "0.45 eV"}}, "failed": {"a barrier's change between two contacts on one III–V crystal": "an error in a change of 0.22 eV, against a bar of 0.40 and 0.17 for predicting no change", "a barrier's change between two nitrides or other such compounds on Si or Ge": "an error in a change of 0.36 eV, against a bar of 0.40 and 0.26 for predicting no change"}}, "notes": ["with one cell, the barrier is that of the arrangement found, and another search could give a different one", "every interface is clean and at 0 K; the search lets the outer 3 to 4 Å of each crystal mix, which for a reactive metal can take up most or all of the contact, as that may be only 11 Å thick", "the search is short and can miss the lowest arrangement, and the barriers have no image lowering or band bending", "the k-mesh is shifted to leave out the zone's centre, so states at a band's very edge aren't sampled; a negative barrier means that the Fermi level lies in the band, and its size is rough", "VASP supplied the band edges' small steps from the k-mesh to the true extrema, and the spin–orbit shift", "the two mixed elements' chemical potentials differ as the energies of formation of AlSb and GaSb do, or as nearly as the contact allows", "AlGaSb₂ is an ordered crystal, which stands for the alloy with equal parts", "a parent compound's calculated gap is 0.2 to 0.4 eV too narrow, so this crystal's is probably narrower than the real alloy's"], "caution": "Some of these results are doubtful; see the notes after them.", "electron_barrier_eV": 0.46, "hole_barrier_eV": 0.39, "hse06_band_gap_eV": 0.85, "interface_energy_J_per_m2": 0.69, "interface_energy_with_no_reservoir_J_per_m2": 0.69, "values_are": "means over the cells", "cells_without_a_result": 0, "barrier_standard_error_eV": 0.14, "barrier_standard_error_is": "from the 0.14 eV by which such a contact's cells usually scatter", "chemical_potentials_against_the_elements_eV": {"Al": -0.53, "Ga": -0.46, "Sb": 0.0}, "cells": [{"contact_face": "(01-12)", "contact_strains_percent": [0.4, -5.4], "area_angstrom2": 38.0, "formula": "Al8Ga6Sb36", "electron_barrier_eV": 0.46, "hole_barrier_eV": 0.39, "interface_energy_J_per_m2": 0.69, "k_mesh": [4, 4, 1], "largest_force_eV_per_angstrom": 0.079, "relaxation_settled": true, "thickest_mixed_layer_angstrom": 0.0, "contact_atoms": 20, "contact_atoms_over_3.6_angstrom_from_the_semiconductors": 16, "structure_from_the_learned_potential": {"lattice_angstrom": [[4.358, 4.358, 0.0], [-4.358, 4.358, 0.0], [2.177, -2.113, 39.777]], "species": ["Sb", "Sb", "Sb", "Sb", "Sb", "Sb", "Al", "Al", "Sb", "Sb", "Ga", "Ga", "Sb", "Sb", "Al", "Al", "Sb", "Sb", "Ga", "Ga", "Sb", "Sb", "Al", "Al", "Sb", "Sb", "Ga", "Ga", "Sb", "Sb", "Al", "Al", "Sb", "Sb", "Sb", "Sb", "Sb", "Sb", "Sb", "Sb", "Sb", "Sb", "Sb", "Sb", "Sb", "Sb", "Sb", "Sb", "Sb", "Sb"], "cartesian_positions_angstrom": [[2.23, 4.287, -15.186], [-2.208, 4.289, -15.218], [0.01, 6.7, -15.323], [0.008, 2.407, -15.209], [2.886, 4.375, -12.234], [-2.873, 4.376, -12.246], [2.182, 2.192, -10.798], [2.178, 6.557, -10.8], [0.001, 2.269, -9.24], [0.001, 6.448, -9.24], [-0.0, -0.001, -7.744], [-0.001, 4.359, -7.628], [2.179, 4.358, -6.152], [-2.179, 4.358, -6.152], [2.179, 2.179, -4.608], [2.179, 6.537, -4.608], [0.0, 6.537, -3.064], [0.0, 2.179, -3.064], [0.0, 0.0, -1.532], [0.0, 4.358, -1.532], [2.179, 4.358, 0.0], [-2.179, 4.358, 0.0], [2.179, 2.179, 1.544], [2.179, 6.537, 1.544], [0.0, 6.537, 3.088], [0.0, 2.179, 3.088], [0.0, 0.0, 4.62], [0.0, 4.358, 4.62], [2.179, 4.358, 6.152], [-2.179, 4.358, 6.152], [2.201, 2.18, 7.72], [2.155, 6.539, 7.72], [-0.0, 7.224, 9.2], [-0.002, 1.482, 9.135], [0.001, 2.124, 12.055], [-0.001, 6.562, 12.184], [2.144, 4.62, 12.198], [-2.145, 4.616, 12.215], [0.001, 2.518, 15.248], [0.0, 6.896, 15.272], [2.172, 4.429, 15.17], [-2.166, 4.429, 15.181], [-2.174, 4.734, 18.384], [2.186, 4.736, 18.335], [0.006, 6.613, 18.378], [0.008, 2.261, 18.32], [-0.007, 2.539, 21.447], [0.014, 6.898, 21.462], [2.182, 4.428, 21.508], [-2.172, 4.448, 21.566]]}, "structure_relaxed_in_r2scan": {"lattice_angstrom": [[4.358, 4.358, 0.0], [-4.358, 4.358, 0.0], [1.938, -2.348, 39.911]], "species": ["Sb", "Sb", "Sb", "Sb", "Sb", "Sb", "Al", "Al", "Sb", "Sb", "Ga", "Ga", "Sb", "Sb", "Al", "Al", "Sb", "Sb", "Ga", "Ga", "Sb", "Sb", "Al", "Al", "Sb", "Sb", "Ga", "Ga", "Sb", "Sb", "Al", "Al", "Sb", "Sb", "Sb", "Sb", "Sb", "Sb", "Sb", "Sb", "Sb", "Sb", "Sb", "Sb", "Sb", "Sb", "Sb", "Sb", "Sb", "Sb"], "cartesian_positions_angstrom": [[2.27, 4.441, -15.128], [-2.154, 4.441, -15.115], [0.053, 6.638, -15.18], [0.055, 2.34, -15.03], [2.865, 4.351, -12.187], [-2.909, 4.33, -12.209], [2.165, 2.161, -10.771], [2.168, 6.523, -10.751], [-0.007, 2.253, -9.2], [-0.014, 6.451, -9.199], [-0.003, -0.005, -7.728], [0.001, 4.354, -7.622], [2.179, 4.358, -6.152], [-2.179, 4.358, -6.152], [2.179, 2.179, -4.608], [2.179, 6.537, -4.608], [0.0, 6.537, -3.064], [0.0, 2.179, -3.064], [0.0, 0.0, -1.532], [0.0, 4.358, -1.532], [2.179, 4.358, 0.0], [-2.179, 4.358, 0.0], [2.179, 2.179, 1.544], [2.179, 6.537, 1.544], [0.0, 6.537, 3.088], [0.0, 2.179, 3.088], [0.0, 0.0, 4.62], [0.0, 4.358, 4.62], [2.179, 4.358, 6.152], [-2.179, 4.358, 6.152], [2.204, 2.184, 7.721], [2.188, 6.54, 7.711], [0.028, 7.265, 9.172], [0.012, 1.511, 9.145], [-0.053, 2.138, 12.069], [-0.049, 6.566, 12.088], [2.09, 4.407, 12.028], [-2.206, 4.412, 12.144], [-0.076, 2.254, 15.291], [-0.075, 6.636, 15.319], [2.095, 4.381, 15.102], [-2.242, 4.38, 15.249], [-2.292, 4.432, 18.507], [2.067, 4.436, 18.39], [-0.111, 6.547, 18.451], [-0.103, 2.195, 18.427], [-0.164, 2.218, 21.577], [-0.144, 6.573, 21.604], [2.033, 4.331, 21.609], [-2.331, 4.347, 21.775]]}}], "notes_on_the_results": {"notes": ["along (001) this ordered alloy is a stack of pure planes, and the search tried only three of each face's four endings, so which parent compound's layer meets the contact, and a surplus of up to a plane, may come from that limit or from only a slight preference"]}, "run_times": ["structure search with the learned potential PET-MAD (50 atoms): 359 s on 16 vCPUs (AMD EPYC).", "r²SCAN relaxation in our DFT code (50 atoms): 94 s on 16 vCPUs (AMD EPYC).", "r²SCAN single point in our DFT code (50 atoms): 91 s on 16 vCPUs (AMD EPYC)."]}